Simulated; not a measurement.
{"formula": "MgRh2IrO6", "space_group": "R3", "property": "magnetic ground state among collinear orders", "method": {"name": "r²SCAN", "program": "Our DFT code, and our DFT code for spin–orbit coupling, in r²SCAN's locally collinear form", "known_error": "On insulators without a U in our tests, it told rightly whether a magnet has a net moment or is an antiferromagnet in 124 of 135, missed measured ordered moments by 0.4 μB on average, and gave an order to 9 of 22 that really have none. Its competing phases and elements may have used any of our builds. Put on one zero, their energies agreed within 0.13 meV per atom in nine of ten, but about one magnetic run in fifty ended in another state."}, "notes": ["The moments are spins alone, and a site's is that within a sphere whose radius is about 0.4 of its atom's shortest bond. That holds only a third to three quarters of a 4d or 5d ion's spin.", "A label such as Rh1 counts that element's sites, in the structure's order.", "The values with spin–orbit coupling rest on a further run, with no atom moved and the spins started along c. All the others leave it out.", "The magnetic orders were compared without spin–orbit coupling, which is strong on Ir, and can change which is lowest."], "caution": "Some of these results are doubtful; see the notes after them.", "values": {"magnetic_order": "antiferromagnetic", "kind_of_order_is_decided_in_this_method": true, "net_moment_μB_per_formula_unit": 0.0, "site_moments_μB": {"Rh1": [0.03, -0.03], "Rh2": [0.11, -0.11], "Ir": [0.39, -0.39], "O1": [0.03, -0.03]}, "with_spin_orbit": {"sizes_of_spin_moments_μB": {"Ir": 0.28}}, "without_it_on_the_same_k_points": {"sizes_of_spin_moments_μB": {"Ir": 0.4}}, "list_of_orders": [{"order": "the ground state's order (spins opposed in none of the Ir–Ir pairs at 5.16 Å and all at 5.46 Å)", "energy_meV_per_magnetic_atom": -13.2}, {"order": "spins opposed in 2/3 of the Ir–Ir pairs at 5.16 Å and 2/3 at 5.46 Å", "energy_meV_per_magnetic_atom": -7.5}, {"order": "spins opposed in 2/3 of the Ir–Ir pairs at 5.16 Å and 1/3 at 5.46 Å", "energy_meV_per_magnetic_atom": -3.0}, {"order": "parallel spins", "energy_meV_per_magnetic_atom": 0}]}, "structure": {"cell": {"a": 5.166, "c": 13.683}, "sites": [["Mg", "3a", 0, 0, 0], ["Rh", "3a", 0, 0, 0.2], ["Rh", "3a", 0, 0, 0.7048], ["Ir", "3a", 0, 0, 0.511], ["O", "9b", 0.0069, 0.3135, 0.1061], ["O", "9b", 0.0289, 0.6674, 0.2701]], "relaxed_in": "r²SCAN", "starting_structure": "a calculated one from the Alexandria database"}, "ground_state": {"method": "r²SCAN", "program": "Our DFT code, and our DFT code for spin–orbit coupling, in r²SCAN's locally collinear form", "energy_above_hull_meV_per_atom": 65}, "repeats": [{"of": "relaxation and ground state", "report": ["VASP relaxed MgRh₂IrO₆ again in r²SCAN, from our DFT code's structure but with its own starting spins, with VASP's own PAW files and energies of the elements. Our DFT code's values are in brackets.", "It has space group R3, with a = 5.164 Å (5.166 Å), c = 13.679 Å (13.683 Å), and no atom shifted by more than 0.004 Å within the cell.", "Formation energy: −1.286 eV per atom (−1.271).", "Volume: 10.53 Å³ per atom (10.54).", "Gap: 0.54 eV (0.54).", "Net moment: 0.00 μB per formula unit (0.00).", "Largest site moment: 0.40 μB (0.39).", "Magnetism: antiferromagnetic, with no net moment. Spins are parallel out to 5.16 Å, and opposed in all of the Ir–Ir pairs at 5.45 Å and in all at 7.51 Å. The spins form alternating (001) layers, 4.6 Å apart. The moments within atomic spheres, whose radii are about 0.4 of each atom's shortest bond and so grow with it, are Rh1 ±0.03, Rh2 ±0.11, Ir ±0.40, O1 ±0.03 μB.", "This is the lowest state found from 11 collinear starts. On the structure relaxed from parallel spins, rougher runs with fewer k-points give the states these energies in meV per Ir, by the share of Ir–Ir pairs that are opposed: this order (none at 5.16 Å and all at 5.46 Å), −12.4; 2/3 at 5.16 Å and 2/3 at 5.46 Å, −5.6; 2/3 at 5.16 Å and 1/3 at 5.46 Å, −2.0; parallel, 0. With each relaxed and with the full k-points, this state lies 13.7 meV per Ir below parallel spins. The list leaves out the state without moments, which lies at +108. In the list, the state at 0 is a metal."], "run_times": {"this_calculation": ["VASP, r²SCAN single point, 6 runs (10 atoms, light settings): from 2.5 min (6×6×6 k-mesh) to 6.7 min (6×6×6 k-mesh, spin-polarised) on 4 vCPUs (AMD EPYC), summing to 28 min.", "VASP, r²SCAN single point, 9 runs (spin-polarised): from 2.9 min (20 atoms, 108 k-points, light settings) to 20 min (20 atoms, 256 k-points) on 16 vCPUs, summing to 70 min.", "The learned potential PET-OMat, finite-difference Hessian to precondition DFT's relaxation, 2 runs: 11 s (20 atoms) and 12 s (10 atoms) on 4 vCPUs (AMD EPYC).", "VASP, r²SCAN relaxation (10 atoms, 6×6×6 k-mesh, spin-polarised, 2 steps): 4.2 min on 16 vCPUs (AMD EPYC).", "VASP, r²SCAN relaxation (20 atoms, 256 k-points, spin-polarised, 3 steps): 16 min on 32 vCPUs (AMD EPYC).", "VASP, r²SCAN single point with band energies (20 atoms, 256 k-points, bands at 160 k-points, spin-polarised): 18 min on 32 vCPUs (AMD EPYC).", "Together these used 40 vCPU-hours."]}}], "notes_on_the_results": {"notes": ["By their coarse meshes of k-points, the list's energies can be several meV off.", "Spins are parallel out to 5.17 Å, and opposed in all of the Ir–Ir pairs at 5.45 Å and in all at 7.51 Å. The spins form alternating (001) layers, 4.6 Å apart.", "This is the lowest state found from 11 collinear starts. The list's distances and energies, per Ir, are from rougher runs with fewer k-points, on the structure relaxed from parallel spins. With the two compared states relaxed and with the full k-points, this state lies 13.7 meV per Ir below parallel spins. The list leaves out the state without moments, which lies at +106. In the list, the state at 0 is a metal.", "Without a U, the gap in r²SCAN of a compound with moments on an open d shell can be several times too narrow.", "The two runs' gaps are 0.47 eV with the coupling and 0.55 eV without it, and the gap that is given adds that change to the ground state's own.", "With spin–orbit coupling, Ir's spin density can point many ways within each atom, and r²SCAN has no unique form for that. The run with it takes the locally collinear form, which follows the spin's direction at each point. The gap and Ir's spin can depend strongly on that choice, and on the code. The projected form, which is our DFT code's default and takes only the spin along one axis, tends to give narrower gaps, and the multicollinear form wider ones. None is known to be the most accurate.", "The integral of the spin density's size, whatever its direction, is 0.95 μB per formula unit with the coupling and 0.97 without it."]}}